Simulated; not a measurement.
{"formula": "RuP4", "space_group": "P-1", "property": "relaxed structure and ground state", "method": {"name": "rVV10", "program": "VASP 6.6.1", "in_general": "The crystal is relaxed with density functional theory in VASP, a plane-wave PAW code, using rVV10, a nonlocal van der Waals functional, with spin. DFT starts from a learned potential's guess (PET-MAD or PET-OMat) where that lies near the starting structure, and from the starting structure too where the guess goes far. A few collinear magnetic orders are tried wherever a moment survives, and the relaxation keeps the starting symmetry unless such an order lowers it. All this is at 0 K, for perfectly ordered crystals, without zero-point energy, spin–orbit coupling or a Hubbard U. VASP gives the energies, forces and stresses, and our own optimiser moves the atoms and the cell, with the stress corrected for the finite cutoff."}, "structure": {"cell": {"a": 4.796, "b": 7.268, "c": 7.655, "alpha": 111.08, "beta": 90.37, "gamma": 100.52}, "sites": [["Ru", "1a", 0, 0, 0], ["Ru", "2i", 0.058, 0.6266, 0.3291], ["P", "2i", 0.179, 0.162, 0.7849], ["P", "2i", 0.2069, 0.7043, 0.8761], ["P", "2i", 0.2736, 0.4269, 0.4505], ["P", "2i", 0.3406, 0.9147, 0.5626], ["P", "2i", 0.3913, 0.1694, 0.2321], ["P", "2i", 0.4014, 0.632, 0.0991]], "relaxed_in": "rVV10", "starting_structure": "a measured one from the Crystallography Open Database", "before_relaxation": {"space_group": "P-1", "cell": {"a": 4.713, "b": 7.145, "c": 7.519, "alpha": 111.08, "beta": 90.35, "gamma": 100.48}, "sites": [["Ru", "1a", 0, 0, 0], ["Ru", "2i", 0.0583, 0.6206, 0.3286], ["P", "2i", 0.178, 0.1622, 0.7852], ["P", "2i", 0.2048, 0.7039, 0.8751], ["P", "2i", 0.2729, 0.4271, 0.4511], ["P", "2i", 0.3405, 0.9144, 0.563], ["P", "2i", 0.3914, 0.1679, 0.2315], ["P", "2i", 0.4021, 0.6317, 0.099]]}}, "values": {"volume_Å3_per_atom": 16.27, "density_g_per_cm3": 4.59, "formation_energy_eV_per_atom": -0.416, "band_gap_eV": 1.06, "least_direct_gap_eV": 1.24, "magnetic_order": "none"}, "measured": ["Measured at an unlisted temperature: a = 4.713 Å, b = 7.145 Å, c = 7.519 Å, α = 111.08°, β = 90.35° and γ = 100.48° (Braun and Jeitschko, Zeitschrift für anorganische und allgemeine Chemie 445, 157, 1978; COD 1534314). The relaxed volume is 5.4% larger. In the measured cell, the relaxed fractional coordinates put every atom within 0.05 Å of its measured place."], "notes_on_the_results": {"notes": ["Relaxed RuP₄: space group P-1, 15 atoms in the primitive cell, 16.27 Å³ per atom, 4.59 g/cm³", "Neighbours: Ru1 and Ru2 have 6 P at 2.36 to 2.45 Å [RuP₆ octahedron, angles 78 to 99°]. P1, P2 and P3 have 2 P at 2.18 to 2.27 Å and 2 Ru at 2.36 to 2.45 Å. P4, P5 and P6 have 3 P at 2.18 to 2.34 Å and 1 Ru at 2.38 to 2.42 Å. The shortest Ru–Ru distance is 3.69 Å.", "Formation energy: −0.416 eV per atom, from hcp Ru (space group P6_3/mmc) and black P (space group Cmce; measured enthalpies usually start from red P or else from white P, which lies higher).", "Magnetism: no moments survive from a start with parallel spins.", "Band gap (rVV10): 1.06 eV, indirect, from a point near k = (−0.25, 0.37, 0.25) to a point near k = (−0.18, 0.05, 0.38). At their nearest, the two edges' k-points lie 0.28 Å⁻¹ apart. The least direct gap is 1.24 eV, at a point near k = (−0.22, 0.27, 0.23). Here k is in the reciprocal axes of the conventional cell."]}, "run_times": {"this_calculation": ["VASP, rVV10 single point, 2 runs (15 atoms): 54 s (24 k-points, spin-polarised, light settings) and 87 s (96 k-points) on 32 vCPUs (AMD EPYC).", "The learned potential PET-OMat, finite-difference Hessian to precondition DFT's relaxation, 2 runs (15 atoms): 15 to 18 s each on 4 vCPUs (AMD EPYC).", "VASP, rVV10 relaxation, 2 runs (15 atoms): 1.7 min (24 k-points, 4 steps) and 4.4 min (96 k-points, 3 steps) on 32 vCPUs (AMD EPYC).", "VASP, rVV10 single point with band energies (15 atoms, 45 k-points, bands at 270 k-points): 5.0 min on 32 vCPUs (Intel Xeon).", "Together these used 7.2 vCPU-hours."]}}